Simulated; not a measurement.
{"property": "capture of carriers at a defect's level", "host": "Hf₀.₅Zr₀.₅O₂ in hafnia's polar orthorhombic form, with Hf and Zr in alternate (001) planes", "formula": "HfZrO4", "space_group": "Pc", "defect": "C on a site of O next to W on a site of Hf", "symbol": "C_O–W_Hf", "level": "(+2/+1)", "lies_on": "site 4 of O's 4 kinds (2 Hf and 2 Zr at a mean 2.19 Å in the crystal)", "method": "Every value is calculated by DFT, and not measured, in our plane-wave PAW DFT code. Each is under its method's name: the screened hybrid HSE06; DD-r²SCAN, which is r²SCAN with a share of 1/ε∞ = 0.205 of unscreened exact exchange; the middle-range hybrid HISS; or plain r²SCAN, whose gap is too narrow. The cell has 144 sites, on r²SCAN's lattice, with one mean-value k-point and smooth cutoffs centred on 510 eV (HSE06 and HISS) and 540 eV (DD-r²SCAN and r²SCAN). Each charge's start came from a search of many sites, shapes and spins in r²SCAN and HSE06, on an earlier build. HSE06 relaxed those starts. To find two states that a downhill path joins, one charge's structure is then given the other charge and relaxed. Each method relaxed both states at those spins, and followed each along the line through the minima, with closed shells kept unpolarised. Lower electronic states were searched for at both minima's structures, and not at the other points. The points take a looser SCF tolerance than the default, which moved a test's energy by under 0.2 meV. Where the carrier leaves its orbital on the defect, the difference of the two curves is extended as a straight line. Levels have Kumagai and Oba's correction (Phys. Rev. B 89, 195205), and count from that method's own band edges. The ions beyond the cell are added, as a second vibration that a point charge displaces, to the relaxation energies, Huang–Rhys factors, light, barriers and cross-sections. Cross-sections follow Alkauskas, Yan and Van de Walle (Phys. Rev. B 90, 075202), on each method's anharmonic curves. All take HSE06's electron–phonon coupling with the bands within 26 meV of the edge, uncorrected for the cell's charge, and a point charge's Sommerfeld factor at HSE06's harmonic mean mass. That analysis is by our own code. There is no spin–orbit coupling, dispersion term, vibrational entropy or narrowing of the gap by vibrations.", "lab_check": {"result": "This kind missed most of the marks that were set before it was compared with measurements. Only its levels passed. The figures are HSE06's, mostly for Si, Ge and GaN, and no gate oxide or silicon nitride was checked.", "levels": "Passed in HSE06 and DD-r²SCAN, and missed in the other two. 55 of 57 were found, and missed by 0.13 eV on average (10% of the gap), and by up to 0.67. DD-r²SCAN's missed by 0.13, HISS's by 0.18 and r²SCAN's by 0.28. Differences within a host missed by 0.14 eV, which is 90% of their mean size, though those over 0.2 eV had the right sign in 93% of pairs. The only three in oxides (Ga₂O₃ and ZnO) were all about 0.4 eV too shallow (34 to 71% of their depth). HSE06's gaps of GaN and AlN are 8% too narrow, and the other hybrids' 5 to 16% too wide. Oxides' gaps may be further off.", "relaxation_energies": "Missed. 20 were too large by 0.17 eV on average (53% of the measured mean), as an offset and not a factor, and the other hybrids' were larger still. In GaN about 0.07 eV of that comes from how the measured ones are defined. Changes within a host were good to 28%, and those over 0.1 eV had the right sign in 96% of pairs. Ten phonon energies were 37% too low, largely as they leave out the ions beyond the cell.", "light": "Missed. All 16 energies were too low, by 0.45 eV on average (17%; DD-r²SCAN's missed by 12% and HISS's by 11%) and by up to 1.3 in ZnO, though changes over 0.2 eV within a host all had the right sign. Ten widths in GaN were within 11% on average, but their order was unreliable.", "cross_sections": "Missed badly. 30 of 44 got a value. The 16 that release under three times their relaxation energy were off by a median factor of 10, and by up to 10⁵. The other 14 were off by a median factor of about 6,000, and by up to 10¹⁰ or more, nearly all too low, as were all 7 at attractive centres.", "barriers": "Missed. The cross-sections' own had a value for only 11, which missed by 0.02 eV on average, or as much as their size. Of the 16 classical barriers on the curves, 8 were under 0.1 eV, and the rest were 0.12 to 2.3 eV. So a high barrier or a small cross-section here doesn't show that the real capture is slow."}, "known_error": "A random sample, of 69 levels of 25 defects, was repeated in HSE06 in a cell about twice as large, at one k-point. In gaps over 2 eV the levels moved by 0.3% of the gap on average, the relaxation energies by 1.5% of their mean and the barriers by 5% of theirs. In narrower gaps those were 1.3%, 7% and 27%, the last mostly in a few cases. Cross-sections typically moved under twofold, but at worst by over 10⁵ (in Ge). By the later, fuller set of those repeats, about one in nine distances between the minima, and one in seven Huang–Rhys factors, moved by 10% or more. Searching 26 crossings in all coordinates changed their barriers by about 20% of their mean, and lowered 5 by over 0.1 eV. In a small cell, VASP's HSE06 repeated 172 sums of the two relaxation energies to 0.3% of their mean in the wider gaps, and to 0.5% in the narrower. In one more it ended in another electronic state, and was 55% higher. A barrier that rests on an extended curve is rough. Searching 61 defects again, with three times the random moves, found a lower state at 7 of their 183 stable charges (4%).", "definitions": "Q is the mass-weighted distance along the straight line from the higher charge's minimum (x = 0) to the lower's (x = 1). A charge's relaxation energy is its energy at the other's structure above its own minimum. Its phonon energy is from the cell's curvature along Q about that minimum, and its Huang–Rhys factor counts the phonons in its relaxation. A barrier on the curves is the least classical energy at which the two states meet, with the carrier at its band's edge. Tunnelling or a crossing off the line can make a real activation energy far lower, and a repulsive centre's field adds to it. Marcus's is (released − λ)²/4λ, for the mean relaxation energy λ, where the two are within twofold. A capture is inverted if it releases more than the final charge's relaxation energy. Light's energies are vertical ones, between the level and that band's edge. They're given where they lie in the gap and both charges keep the carrier on the defect, and don't show that it glows. A width is at half height, for a Gaussian. It takes one vibration along the line for all those in the cell, and so is narrower than they would give wherever soft and stiff ones both take part. A cross-section is for direct capture by many phonons alone, into one final structure, and is the coefficient over √(3kT/m), with the density-of-states mass. It leaves out capture through excited or hydrogen-like states, other vibrations, Auger capture and light, so a real one can be far larger. The carrier is taken to be in its band, though many oxides trap holes by themselves. A host's atom between the sites, with an empty site beside it, has sometimes just swung aside by about 1 Å, with its bonds whole. A small v is a vacancy.", "notes_with_values_in_HSE06_unless_they_name_another_method": ["In this host HSE06 traps a hole with no defect, about 0.35 eV from its band's edge. So a defect binds one only by as much as its level is deeper than that.", "Some of these results are doubtful; see the notes after them."], "band_gap_eV": {"HSE06": 5.62, "DD-r²SCAN": 6.33, "HISS": 6.49, "r²SCAN": 4.47}, "level_above_valence_band_eV": {"HSE06": 3.94, "DD-r²SCAN": 4.24, "HISS": 4.46, "r²SCAN": 1.84}, "distance_between_the_minima_u½Å": {"HSE06": 2.22, "DD-r²SCAN": 2.14, "HISS": 1.98, "r²SCAN": 9.04}, "longest_move_of_an_atom_Å": {"HSE06": 0.13, "DD-r²SCAN": 0.14, "HISS": 0.13, "r²SCAN": 1.03}, "part_of_each_relaxation_energy_from_ions_beyond_the_cell_eV": 0.29, "states": [{"charge": 2, "net_spin_μB": 0, "structure_in_HSE06": "One C lies between the sites, with 1 O at 1.37 Å, 1 W at 1.84 Å and 1 Hf at 2.36 Å. One W lies 0.39 Å from a 7-fold site of Hf, with 1 C at 1.84 Å and 5 O at 1.89 to 2.12 Å. A 4-fold site of O is empty, 1.17 Å from the C and 2.29 Å from the W. Those two atoms are 1.84 Å apart. Of the host's other atoms, these have drawn together: Hf–O from 3.28 to 2.70 Å.", "relaxation_energy_eV": {"HSE06": 0.94, "DD-r²SCAN": 0.97, "HISS": 0.99, "r²SCAN": 1.69}, "phonon_energy_meV": {"HSE06": 35, "DD-r²SCAN": 37, "HISS": 40, "r²SCAN": 42}, "Huang_Rhys_factor": {"HSE06": 22.0, "DD-r²SCAN": 22.0, "HISS": 21.0, "r²SCAN": 37.0}}, {"charge": 1, "net_spin_μB": 1, "structure_in_HSE06": "One C lies between the sites, with 1 O at 1.41 Å, 1 W at 1.87 Å and 1 Hf at 2.32 Å. One W lies 0.45 Å from a 7-fold site of Hf, with 1 C at 1.87 Å and 5 O at 1.96 to 2.21 Å. A 4-fold site of O is empty, 1.07 Å from the C and 2.30 Å from the W. Those two atoms are 1.87 Å apart.", "relaxation_energy_eV": {"HSE06": 0.95, "DD-r²SCAN": 0.99, "HISS": 1.01, "r²SCAN": 2.13}, "phonon_energy_meV": {"HSE06": 33, "DD-r²SCAN": 35, "HISS": 38, "r²SCAN": 33}, "Huang_Rhys_factor": {"HSE06": 24.0, "DD-r²SCAN": 24.0, "HISS": 22.0, "r²SCAN": 60.0}}], "electron_capture": {"reaction": "C_O–W_Hf(+2) + e⁻ → C_O–W_Hf(+1)", "centre": "attractive", "energy_released_eV": {"HSE06": 1.68, "DD-r²SCAN": 2.09, "HISS": 2.04, "r²SCAN": 2.63}, "barrier_rests_on_an_extended_curve_in": "HSE06, DD-r²SCAN, HISS and r²SCAN", "barrier_on_the_curves_eV": {"r²SCAN": "0.1 to 0.2, by where the extension begins"}, "Marcus's_barrier_eV": {"HSE06": 0.14, "DD-r²SCAN": 0.32, "HISS": 0.27, "r²SCAN": 0.07}, "emitted_light_eV": {"HSE06": 0.73, "DD-r²SCAN": 1.1, "HISS": 1.02, "r²SCAN": 0.5}, "its_width_at_0_K_eV": {"HSE06": 0.5, "DD-r²SCAN": 0.52, "HISS": 0.54}, "absorbed_light_that_frees_the_carrier_eV": {"HSE06": 2.62, "DD-r²SCAN": 3.06, "HISS": 3.02, "r²SCAN": 4.32}, "doubts_on_the_cross_section": "An attractive centre often captures much faster through its hydrogen-like states.", "direct_multiphonon_cross_section_at_300_K_cm²": {"HSE06": 3.8e-15, "DD-r²SCAN": 8.6e-17, "HISS": 2.5e-16}, "its_range_among_the_hybrids_in_decades": 1.6, "in_HSE06": {"coupling_eV_per_u½Å": 0.021, "coupling_taken_at": "C_O–W_Hf(+1)", "Sommerfeld_factor_at_300_K": 18.0, "coefficient_at_300_K_cm³_per_s": 3.3e-08, "cross_section_cm²": {"150 K": 3.7e-15, "450 K": 4.9e-15}, "its_activation_energy_near_300_K_eV": 0.01}}, "hole_capture": {"reaction": "C_O–W_Hf(+1) + h⁺ → C_O–W_Hf(+2)", "centre": "repulsive", "energy_released_eV": {"HSE06": 3.94, "DD-r²SCAN": 4.24, "HISS": 4.46, "r²SCAN": 1.84}, "barrier_on_the_curves_eV": {"HSE06": "over 2.5", "DD-r²SCAN": "over 2.5", "HISS": "over 2.5", "r²SCAN": 0.02}, "Marcus's_barrier_eV": {"HSE06": 2.39, "DD-r²SCAN": "over 2.5", "HISS": "over 2.5", "r²SCAN": 0.0}, "emitted_light_eV": {"HSE06": 3.0, "DD-r²SCAN": 3.27, "HISS": 3.47, "r²SCAN": 0.14}, "its_width_at_0_K_eV": {"HSE06": 0.49, "DD-r²SCAN": 0.5, "HISS": 0.52}, "absorbed_light_that_frees_the_carrier_eV": {"HSE06": 4.89, "DD-r²SCAN": 5.23, "HISS": 5.47, "r²SCAN": 3.96}, "doubts_on_the_cross_section": "In HSE06 the capture releases over three times its relaxation energy, where one vibration gives far too little, and other routes usually take over.", "direct_multiphonon_cross_section_at_300_K_cm²": {"HSE06": "under 1e-24", "DD-r²SCAN": "under 1e-24", "HISS": "under 1e-24"}, "in_HSE06": {"coupling_eV_per_u½Å": 0.014, "coupling_taken_at": "C_O–W_Hf(+2)", "Sommerfeld_factor_at_300_K": 0.016}}, "agreement_between_methods": {"the_level_lies": {"in the gap's upper half": "HSE06, DD-r²SCAN and HISS", "in the gap's lower half": "r²SCAN"}, "the_lower_barrier_on_the_curves_is": {"the electron's": "HSE06, DD-r²SCAN and HISS"}, "the_electron's_capture_is": {"inverted": "HSE06, DD-r²SCAN, HISS and r²SCAN"}, "the_hole's_capture_is": {"inverted": "HSE06, DD-r²SCAN, HISS and r²SCAN"}, "range_of_λ_among_the_hybrids_as_percent_of_its_mean": 6}, "atoms_in_HSE06": {"orbital_that_takes_the_carrier": "By Löwdin's projections at x = 0.5 and one k-point, which can make like atoms differ, it has 69% on W1 (mostly d), and 1% on the half of the atoms that is furthest from the defect.", "bonds_and_near_distances_that_change_most_Å_from_+2_to_+1": ["O3–W1 1.982 → 2.143", "O5–W1 2.090 → 2.211", "O3–Hf3 2.258 → 2.142", "Hf1–O10 2.704 → 2.816", "Hf2–O5 2.372 → 2.287", "Zr3–O3 2.162 → 2.090"], "columns": "atom | place at x = 0, in Å from the defect's middle | move to x = 1, in Å | moments at x = 0 and 1, in μB | Bader charges likewise", "nearest_atoms": ["C1 | -0.48 -0.26 -0.41 | 0.01 -0.03 0.10 | 0.00 -0.07 | -0.33 -0.53", "W1 | 1.07 0.72 -0.32 | 0.06 -0.03 0.06 | 0.00 0.83 | 2.64 2.36", "O1 | -1.03 -0.61 -1.62 | 0.04 0.03 0.03 | 0.00 0.00 | -1.30 -1.27", "O2 | 1.27 1.46 1.40 | 0.00 0.04 0.11 | 0.00 0.05 | -1.28 -1.31", "O3 | 0.07 2.21 -1.17 | -0.06 0.07 0.00 | 0.00 0.04 | -1.31 -1.34", "O4 | 2.54 1.63 -1.31 | 0.00 -0.01 0.00 | 0.00 0.01 | -1.31 -1.33", "O5 | 1.76 -0.67 -1.72 | 0.07 -0.10 -0.05 | 0.00 0.03 | -1.34 -1.37", "O6 | 2.12 -0.74 0.80 | 0.01 -0.01 0.01 | 0.00 0.02 | -1.37 -1.35", "Zr1 | 0.55 -1.87 2.04 | -0.03 0.02 -0.05 | 0.00 0.00 | 2.73 2.71", "O7 | -0.77 -0.45 3.07 | 0.00 0.01 0.01 | 0.00 0.00 | -1.41 -1.41", "Hf1 | -2.05 -2.03 -0.41 | 0.02 0.03 -0.01 | 0.00 -0.01 | 2.72 2.70", "Zr2 | -2.25 0.65 2.06 | 0.01 -0.01 -0.03 | 0.00 0.00 | 2.73 2.72", "O8 | -1.26 -2.75 1.34 | -0.03 -0.01 0.00 | 0.00 0.00 | -1.38 -1.38", "O9 | -3.18 -0.75 0.77 | -0.03 -0.02 0.00 | 0.00 0.00 | -1.39 -1.39", "Hf2 | 3.44 -1.83 -0.51 | 0.00 0.00 -0.02 | 0.00 0.01 | 2.79 2.78", "Zr3 | 0.51 3.21 -3.04 | -0.03 -0.03 0.04 | 0.00 0.01 | 2.75 2.74", "Hf3 | -1.84 3.22 -0.50 | 0.03 -0.01 -0.01 | 0.00 0.01 | 2.79 2.78", "O10 | -3.81 -3.39 1.12 | -0.04 -0.03 0.05 | 0.00 0.00 | -1.39 -1.38"]}, "curves_in_HSE06": {"columns": "x | Q in u½Å | the cell's energy in eV above its own minimum, of C_O–W_Hf(+2) | of C_O–W_Hf(+1). Brackets mark a point that the curve leaves out, as one charge's electrons are changing their state there or before it, and a dash one that wasn't obtained.", "points": ["-1.72 | -3.81 | 2.628 | –", "-1.30 | -2.89 | 1.423 | –", "-0.88 | -1.96 | 0.620 | –", "-0.45 | -1.00 | 0.153 | (1.216)", "0.00 | 0.00 | 0.000 | 0.660", "0.25 | 0.55 | 0.044 | 0.368", "0.50 | 1.11 | 0.171 | 0.162", "0.75 | 1.66 | 0.376 | 0.040", "1.00 | 2.22 | 0.655 | 0.000", "1.47 | 3.25 | 1.359 | 0.136", "1.98 | 4.39 | 2.404 | 0.595", "2.51 | 5.57 | 3.758 | 1.399", "3.07 | 6.80 | 5.479 | 2.604"]}, "host_crystal": {"primitive_cell_Å": ["0.0000 5.0511 0.0000", "-0.0077 0.0000 5.0781", "5.2654 0.0000 -0.0080"], "supercell_matrix": [[-2, 1, -1], [1, -2, -1], [-1, -2, 1]], "nearest_image_Å": 12.5, "means_over_directions_in_r²SCAN": {"optical_permittivity": 4.88, "static_permittivity": 23.6, "mean_longitudinal_optical_phonon_meV": 83}, "masses_of_one_band_and_valley_in_HSE06": {"electron": {"density_of_states": 1.8, "harmonic_mean": 1.8}, "hole": {"density_of_states": 2.5, "harmonic_mean": 1.7}}}, "notes_on_the_results": {"notes_with_values_in_HSE06_unless_they_name_another_method": ["In C_O–W_Hf(+2), C has left its site.", "C_O–W_Hf(+2) is never the lowest charge (a negative U), by at least 0.30 eV: +6 and 0 are equal at 2.52 eV from the valence band's edge, though their lowest states and its own aren't all on one kind of site.", "At the other charge's structure C_O–W_Hf(+2) has a lower electronic state than the one whose values are given: by 0.06 eV in r²SCAN (net spin 0 μB).", "This C_O–W_Hf(+1) lies 1.33 eV above the lowest that was found at that charge, which lies on site 2 of O's 4 kinds (2 Hf and 1 Zr at a mean 2.11 Å in the crystal). The level between the two charges' lowest states, which needs a change of site, is at 2.61 eV from the valence band's edge.", "In C_O–W_Hf(+1), C has left its site.", "C_O–W_Hf(+1) is never the lowest charge (a negative U), by at least 0.40 eV: +6 and 0 are equal at 2.52 eV from the valence band's edge, though their lowest states and its own aren't all on one kind of site.", "In r²SCAN an atom ended over 0.25 Å from its start, so the values are for another structure than HSE06's.", "In r²SCAN the carrier moves to other atoms on the way to the valence band, and the curves follow it. Its first orbital might give a lower barrier.", "In r²SCAN the carrier changes its orbital on the defect between the minima. The curves keep to one orbital, so barriers beyond that change are less sure.", "In r²SCAN a curve has a hump between the minima, so the straight line is a poor path, and its barriers, phonon energies and cross-sections may be far off."]}, "run_times": ["HSE06 relaxation and search for lower electronic states in our DFT code, 4 runs (144 atoms): 39 to 61 s each on one H100.", "HSE06 in our DFT code: both charges' relaxations, the points of both curves, and the searches for lower electronic states (144 atoms): 281 s on one H100.", "HSE06 relaxation of the perfect supercell, and band edges in the primitive cell, in our DFT code (144 atoms): 24 s on one H200.", "HSE06 electron–phonon couplings with the band edges in our DFT code (144 atoms): 155 s on one H100.", "DD-r²SCAN in our DFT code: both charges' relaxations, the points of both curves, and the searches for lower electronic states (144 atoms): 412 s on one H100.", "DD-r²SCAN relaxation of the perfect supercell, and band edges in the primitive cell, in our DFT code (144 atoms): 24 s on one H200.", "HISS in our DFT code: both charges' relaxations, the points of both curves, and the searches for lower electronic states (144 atoms): 516 s on one H100.", "HISS relaxation of the perfect supercell, and band edges in the primitive cell, in our DFT code (144 atoms): 34 s on one H200.", "r²SCAN in our DFT code: both charges' relaxations, the points of both curves, and the searches for lower electronic states (144 atoms): 1,992 s on 32 vCPUs (AMD EPYC 9755).", "r²SCAN relaxation of the perfect supercell, and band edges in the primitive cell, in our DFT code (144 atoms): 17 s on 32 vCPUs (AMD EPYC)."]}